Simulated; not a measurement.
{"formula": "RbCu4P2", "space_group": "R-3m", "property": "Bader charges", "method": {"name": "r²SCAN, with Bader's analysis of the density", "program": "our DFT code", "known_error": "In our tests on over 100 crystals, our DFT code's and VASP's mean charges of an element differed by 0.01 e in the median, and by about 0.3 e at most, in perchlorates, where our DFT code's match a calculation with all the electrons."}, "notes": ["Sites are numbered by element in the order of the structure's list, and are given only where an element's atoms differ by 0.05 e or more.", "A Bader charge is not an oxidation state: in a salt it's usually smaller, and in an alloy it also counts how the atoms share the space.", "Our own script averages the atoms' charges, and gives any maximum of the density on a bond between two like atoms of a non-metal or metalloid to those atoms.", "Electrons between the atoms, as in an electride, count as an atom's unless the density has a maximum there."], "values": {"mean_charges_e": {"Rb": 0.75, "Cu": 0.21, "P": -0.8}, "charges_of_unlike_sites_e": {"Cu1": 0.26, "Cu2": 0.16}, "mean_basin_volumes_Å3": {"Rb": 26.9, "Cu": 12.7, "P": 21.6}}, "structure": {"cell": {"a": 3.964, "c": 26.593}, "sites": [["Rb", "3a", 0, 0, 0], ["Cu", "6c", 0, 0, 0.1452], ["Cu", "6c", 0, 0, 0.4404], ["P", "6c", 0, 0, 0.2349]], "relaxed_in": "r²SCAN", "starting_structure": "a calculated one from the Alexandria database"}, "ground_state": {"method": "r²SCAN", "program": "our DFT code", "energy_above_hull_meV_per_atom": 3, "magnetic_order": "none"}, "run_times": {"this_property": ["Our DFT code, r²SCAN single point with Bader charges (7 atoms, 800 k-points): 24 s on 4 vCPUs (Intel Xeon)."]}}